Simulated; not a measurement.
{"formula": "PrPt", "space_group": "Pnma", "property": "relaxed structure and ground state", "method": {"name": "RPBE", "program": "our DFT code", "in_general": "The crystal is relaxed with density functional theory in our DFT code, a plane-wave PAW code, using RPBE, a GGA functional, with spin. DFT starts from a learned potential's guess (PET-MAD or PET-OMat) where that lies near the starting structure, and from the starting structure too where the guess goes far. A few collinear magnetic orders are tried wherever a moment survives, and the relaxation keeps the starting symmetry unless such an order lowers it. All this is at 0 K, for perfectly ordered crystals, without zero-point energy, spin–orbit coupling, a Hubbard U or long-range dispersion forces.", "caveats": ["Holding 4f in the core can leave false steps in formation energy against La and Lu, which keep it in the valence. We haven't measured them in RPBE. A frozen 4f shell overstates the lanthanides' contraction. In our r²SCAN tests against measured cells, insulators' volumes were typically 2% too large with Pr or Nd and 1 to 2% too small with Dy to Tm, against 0.5% too large with Y, La or Lu.", "Our PAW files hold the 4f electrons of Pr in the core, as those of a trivalent ion, so its 4f moments and levels are left out unless a method treats that shell by name."]}, "notes": ["Pr is calculated as trivalent, with its 4f electrons held in the core, so their moment and levels are left out. Its PAW file is pslibrary's, regenerated by Quantum ESPRESSO 7.5's atomic code with an added f projector that was set by agreement with VASP.", "Holding 4f in the core can leave false steps in formation energy against La and Lu, which keep it in the valence. We haven't measured them in RPBE. A frozen 4f shell overstates the lanthanides' contraction. In our r²SCAN tests against measured cells, insulators' volumes were typically 2% too large with Pr or Nd and 1 to 2% too small with Dy to Tm, against 0.5% too large with Y, La or Lu."], "structure": {"cell": {"a": 7.516, "b": 4.674, "c": 5.837}, "sites": [["Pr", "4c", 0.1827, 0.25, 0.1393], ["Pt", "4c", 0.0439, 0.25, 0.6521]], "relaxed_in": "RPBE", "starting_structure": "a calculated one from the Materials Project", "before_relaxation": {"space_group": "Pnma", "cell": {"a": 7.418, "b": 4.619, "c": 5.744}, "sites": [["Pr", "4c", 0.1831, 0.25, 0.1381], ["Pt", "4c", 0.0444, 0.25, 0.6525]]}}, "values": {"volume_Å3_per_atom": 25.63, "density_g_per_cm3": 10.88, "formation_energy_eV_per_atom": -1.105, "band_gap_eV": 0.0, "magnetic_order_without_4f_moments": "none"}, "notes_on_the_results": {"notes": ["Relaxed PrPt: space group Pnma, 8 atoms in the primitive cell, 25.63 Å³ per atom, 10.88 g/cm³", "Neighbours: Pr has 7 Pt at 3.03 to 3.20 Å and 8 Pr (4 at 3.87, 2 at 3.96 and 2 at 3.97 Å). Pt has 2 Pt at 3.01 Å and 7 Pr at 3.03 to 3.20 Å.", "Formation energy: −1.105 eV per atom, from double hcp Pr (space group P6_3/mmc) and fcc Pt (space group Fm-3m).", "Magnetism: no moments. No lower state came from starting with parallel spins. Pr's 4f moment is left out, since its 4f electrons are held in the core.", "Band gap (RPBE): none, so it is a metal. The density of states at the Fermi level, averaged over about 0.1 eV, is 0.59 per eV per atom."]}, "run_times": {"this_calculation": ["Our DFT code, RPBE single point, 5 runs (8 atoms): from 4 s (160 k-points, light settings) to 19 s (448 k-points) on 4 vCPUs (AMD EPYC), summing to 48 s.", "Our DFT code, RPBE relaxation (8 atoms, 200 k-points, 6 steps): 33 s on 4 vCPUs (AMD EPYC).", "Our DFT code, RPBE relaxation (8 atoms, 448 k-points, 5 steps): 14 s on 16 vCPUs (AMD EPYC).", "Our DFT code, RPBE single point with band energies (8 atoms, 224 k-points, bands at 180 k-points): 18 s on 4 vCPUs (AMD EPYC).", "Together these used 10 vCPU-minutes."]}}